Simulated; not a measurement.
{"fragment": "CH3C(CH)C(CH)CH3", "formula": "C6H8", "face": "Ru(10-11)", "about": "Part of a network of reactions for the thermal atomic layer deposition of Ru on itself. The slab was cut from the crystal at rev-vdW-DF2's lattice (a = 2.711, c = 4.276 Å), and is 6.5 Å thick, with its lowest 50% of atoms held. In rev-vdW-DF2 its surface energy is 10% above that of the lowest face that was tried, (0001). In rev-vdW-DF2's tests of this slab with Cl, CO and an adatom, a finer k-mesh than the energies' moved an energy of adsorption by up to 0.02 eV (1.0%), a wider cell (where the site was the same) by 0.008 eV (0.4%), and more held layers by 0.09 eV (4.8%), where the percentages are of those energies' mean size.", "method": "Plane-wave PAW DFT. rev-vdW-DF2 made the structures and vibrations, from starts that learned potentials proposed, and r²SCAN+rVV10, optB88-vdW and RPBE are single points on those structures. optB88-vdW is close kin to rev-vdW-DF2, so their agreement shows little, and RPBE has no dispersion, so it binds large fragments too weakly. A star marks what is adsorbed. Each fragment is alone in its cell on a clean face, where a film that grows is crowded and rough. Energies are electronic, with no zero-point energy unless they say so. The slab is Ru56, with its lowest 28 atoms held, in a cell of 0.93 nm² by 25 Å, with a dipole correction. Its k-mesh is 2×2 shifted for structures and 3×3 for energies, which are extrapolated from a Gaussian smearing of 0.2 eV. Each energy had a search for lower electronic states. rev-vdW-DF2's also tested for a magnet, and the other methods have spin only where it found one. Free molecules and solids were relaxed in rev-vdW-DF2 too, in cells and meshes of their own, and each method has one cutoff for them and the slab. Atoms count as bonded within 1.22 times the sum of their covalent radii plus 0.1 Å, and hollows of different stacking aren't told apart. Wavenumbers are with the slab held still, so by the reduced mass the stretch of a bond to one of its atoms is too low, by up to about half where that atom is much the lighter.", "search": "The learned potential PET-MAD relaxed 112 starts, which were made by docking it at random sites. It then tried 96 changes to the lowest. Another learned potential relaxed 144 more starts. DFT relaxed 5 of the proposed structures.", "known_errors": ["Against 9 binding energies of H, O and small molecules on Ru, Rh and Ir, derived from measurements, the mean absolute error was 0.33 eV (29% of the mean size) in rev-vdW-DF2, 0.49 (43%) in r²SCAN+rVV10, 0.33 (29%) in optB88-vdW and 0.29 (25%) in RPBE. In rev-vdW-DF2, all of them were too strong. RPBE's error is mostly that of NH₃ and two alkanes, which it binds too weakly or not at all. In rev-vdW-DF2, 7 differences between them of over 0.2 eV (0.61 on average) were 25% off, and 100% had the right sign. So rev-vdW-DF2 missed our pass mark (0.2 eV and 25%, with differences under 50% off and 85% right in sign). Trends between faces are barely tested. No measured case had a halogen, a precursor or a large ligand, or was on Mo or a compound.", "A random 75 early fragments were searched again, about three times as hard and from another seed. In rev-vdW-DF2 that found a state over 0.1 eV lower (3% of a mean formation energy) in 6 of them, by at most 0.8 eV. The larger ones among them had had about 50 to 65 starts on PET-MAD, where later ones have 112."], "first_starts_that_became_something_else_on_PET-MAD": {"cyclo[C(CH)(CH3)C(CH3)CH]*": 4, "cyclo[C(CH3)C(CH3)CHCH]*": 3, "CH3C(C)C(CH)CH3* + H*": 2, "cyclo[C(C)(CH3)C(CH3)CH]* + H*": 1}, "formation_energy_eV": {"reaction": "6 CH4(g) → CH3C(CH)C(CH)CH3* + 8 H2(g)", "rev-vdW-DF2": 3.4, "r²SCAN+rVV10": 3.77, "optB88-vdW": 3.61, "RPBE": 5.77, "range": "2.37 eV, 57% of their mean size (0.37 eV without RPBE)", "signs": "agree"}, "in_rev-vdW-DF2": {"bonded": "C to 3 Ru (×2); C to 1 Ru (×2); H to 1 Ru", "bonds_to_the_slab_Å": {"C1–Ru(s)": [2.05, 2.14, 2.19], "C3–Ru(s)": [2.32], "C8–Ru(s)": [2.32], "C9–Ru(s)": [2.04, 2.14, 2.19], "H10–Ru(s)": [2.01]}, "own_bonds_Å": {"C1–H2": 1.15, "C1–C3": 1.45, "C3–C4": 1.5, "C3–C8": 1.47, "C8–C9": 1.45, "C9–H10": 1.15, "C8–C11": 1.5}, "bader_charge_e": -0.76, "bader_charges_e": {"C1": -0.41, "C3": -0.05, "C4": 0.02, "C8": -0.05, "C9": -0.41, "C11": 0.02}, "work_function_eV": {"clean": 5.2, "with_it": 4.25}, "d_band_centre_of_the_bonded_atoms_when_clean_eV": -1.38, "largest_move_of_a_slab_atom_Å": 0.15, "wavenumbers_cm-1": "87 114 138 212 240 245 288 294 307 382 452 493 537 549 577 639 647 722 926 955 981 987 1050 1085 1151 1228 1305 1307 1348 1355 1408 1420 1423 1434 2443 2458 2902 2905 2955 2958 3019 3020", "poses_and_their_eV_above_it_on_the_structures_mesh": [["C to 3 Ru (×2); C to 1 Ru (×2); H to 1 Ru", 0.0], ["C to 3 Ru (×2); C to 1 Ru (×2)", 0.21], ["C to 3 Ru; C to 1 Ru (×2); C to 4 Ru", 0.21], ["C to 2 Ru; C to 1 Ru (×2); C to 3 Ru", 0.21], ["C to 2 Ru (×2); C to 1 Ru (×2)", 0.48]], "structure_Å": "C1 0.00 0.00 1.41; H2 0.39 0.95 1.92; C3 -1.19 -0.57 2.00; C4 -2.07 0.20 2.96; H5 -1.97 1.28 2.80; H6 -3.13 -0.07 2.84; H7 -1.79 -0.04 4.00; C8 -1.19 -2.03 2.00; C9 0.00 -2.60 1.41; H10 0.39 -3.56 1.92; C11 -2.08 -2.79 2.95; H12 -1.80 -2.56 4.00; H13 -1.99 -3.88 2.79; H14 -3.14 -2.52 2.83; Ru(s) -1.38 0.05 -0.22; Ru(s) 0.89 1.45 0.03; Ru(s) 0.93 -1.30 0.14; Ru(s) -1.38 -2.66 -0.23; Ru(s) 0.89 -4.06 0.04"}, "run_times": ["a search for a fragment's poses with the learned potential PET-MAD (70 atoms): 675 s on 16 vCPUs (Intel Xeon).", "relaxations with a learned potential, and not DFT (70 atoms): 28 s on one shared H100.", "rev-vdW-DF2 relaxation of a slab, 6 runs (56 to 70 atoms): 27 to 259 s each on 16 vCPUs (AMD EPYC, Intel Xeon).", "rev-vdW-DF2 single point on a slab, with a search for lower electronic states, 3 runs (56 to 70 atoms): 19 to 386 s each on 16 vCPUs (AMD EPYC).", "r²SCAN+rVV10 single point on a slab, with a search for lower electronic states, 2 runs (56 to 70 atoms): 107 to 234 s each on 16 vCPUs (AMD EPYC, Intel Xeon).", "optB88-vdW single point on a slab, with a search for lower electronic states, 2 runs (56 to 70 atoms): 58 to 68 s each on 16 vCPUs (Intel Xeon).", "RPBE single point on a slab, with a search for lower electronic states, 2 runs (56 to 70 atoms): 25 to 29 s each on 16 vCPUs (AMD EPYC).", "rev-vdW-DF2 force constants of an adsorbate by finite differences in the DFT code, 3 runs (70 atoms): 426 to 536 s each on 16 vCPUs (AMD EPYC, Intel Xeon)."]}